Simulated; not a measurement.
{"series": "Ions by the loss of X from InHX2, in the gas", "what_changes": "the ligand X", "about": "These values are gathered from the members' own records, and the series may have further members that aren't given here. A pair of members is compared in the methods that have both. The methods disagree on it if two put it in opposite orders, each by more than any stated margin, and it's otherwise too close to tell if one is within that margin. Signs are counted likewise. A percentage is null where the mean size is within the margin. Agreement between methods doesn't show that they're right.", "quantities": [{"quantity": "the threshold at 0 K of dissociative attachment, with the electron on what is lost, in eV", "methods_and_checks": ["A threshold is the least energy that an electron has to bring for the parts at rest, with no barrier or resonance calculated, and a negative one means that the step gives out energy. Single points in PySCF, in a triple-zeta basis with diffuse functions (quadruple zeta for CCSD(T)), on ωB97X-D3(BJ) structures, with a shared spin–orbit shift and, unless the value is vertical, zero-point energy. A member may never have been made. Each ion has the lowest form that any start reached. Other isomers weren't searched for, and may lie lower. Thresholds of attachment aren't checked against measurements."], "members": [{"member": "e⁻ + InHMe2 → InHMe + CH3⁻ (X = Me)", "ωB97M-V": 2.7, "PBE0-D3(BJ)": 2.7, "r²SCAN-D4": 2.58, "B2GP-PLYP-D3(BJ)": 2.71, "CCSD(T)": 2.68}, {"member": "e⁻ + InHEt2 → InHEt + C2H5⁻ (X = Et)", "ωB97M-V": 2.72, "PBE0-D3(BJ)": 2.72, "r²SCAN-D4": 2.6, "B2GP-PLYP-D3(BJ)": 2.75, "CCSD(T)": 2.72}, {"member": "e⁻ + InHF2 → InHF + F⁻ (X = F)", "ωB97M-V": 1.44, "PBE0-D3(BJ)": 1.38, "r²SCAN-D4": 1.41, "B2GP-PLYP-D3(BJ)": 1.36, "CCSD(T)": 1.47}, {"member": "e⁻ + InHCl2 → InHCl + Cl⁻ (X = Cl)", "ωB97M-V": 0.37, "PBE0-D3(BJ)": 0.34, "r²SCAN-D4": 0.29, "B2GP-PLYP-D3(BJ)": 0.35, "CCSD(T)": 0.4}, {"member": "e⁻ + InHBr2 → InHBr + Br⁻ (X = Br)", "ωB97M-V": 0.13, "PBE0-D3(BJ)": 0.1, "r²SCAN-D4": 0.04, "B2GP-PLYP-D3(BJ)": 0.15, "CCSD(T)": 0.13}, {"member": "e⁻ + InHI2 → InHI + I⁻ (X = I)", "ωB97M-V": -0.18, "PBE0-D3(BJ)": -0.18, "r²SCAN-D4": -0.26, "B2GP-PLYP-D3(BJ)": -0.09, "CCSD(T)": -0.17}, {"member": "e⁻ + InH(NH2)2 → InH(NH2) + NH2⁻ (X = NH2, amido)", "ωB97M-V": 2.53, "PBE0-D3(BJ)": 2.5, "r²SCAN-D4": 2.39, "B2GP-PLYP-D3(BJ)": 2.5, "CCSD(T)": 2.48}, {"member": "e⁻ + InH(NMe2)2 → InH(NMe2) + NMe2⁻ (X = NMe2, dimethylamido)", "ωB97M-V": 2.04, "PBE0-D3(BJ)": 1.93, "r²SCAN-D4": 1.78, "B2GP-PLYP-D3(BJ)": 2.05, "CCSD(T)": 2.08}, {"member": "e⁻ + InH(OH)2 → InH(OH) + OH⁻ (X = OH, hydroxo)", "ωB97M-V": 2.05, "PBE0-D3(BJ)": 2.01, "r²SCAN-D4": 1.97, "B2GP-PLYP-D3(BJ)": 1.99, "CCSD(T)": 2.04}, {"member": "e⁻ + InH(OMe)2 → InH(OMe) + OCH3⁻ (X = OMe, methoxo)", "ωB97M-V": 1.63, "PBE0-D3(BJ)": 1.51, "r²SCAN-D4": 1.46, "B2GP-PLYP-D3(BJ)": 1.64, "CCSD(T)": 1.69}], "agreement": {"margin": 0.05, "all methods": {"on_each_member's_sign": {"agree": 9, "disagree": 0, "too_close_to_tell": 1}, "on_each_pair's_order": {"agree": 42, "disagree": 1, "too_close_to_tell": 2}}, "PBE0-D3(BJ) against ωB97M-V": {"on_each_member's_sign": {"agree": 10, "disagree": 0}, "on_each_pair's_order": {"agree": 43, "disagree": 0, "too_close_to_tell": 2}, "mean_difference": -0.042, "mean_absolute_difference_as_percent_of_the_mean_size": 2.7, "mean_absolute_difference_in_changes_between_members_as_percent_of_their_mean_size": 3.8}, "r²SCAN-D4 against ωB97M-V": {"on_each_member's_sign": {"agree": 9, "disagree": 0, "too_close_to_tell": 1}, "on_each_pair's_order": {"agree": 42, "disagree": 0, "too_close_to_tell": 3}, "mean_difference": -0.117, "mean_absolute_difference_as_percent_of_the_mean_size": 7.4, "mean_absolute_difference_in_changes_between_members_as_percent_of_their_mean_size": 5.5}, "B2GP-PLYP-D3(BJ) against ωB97M-V": {"on_each_member's_sign": {"agree": 10, "disagree": 0}, "on_each_pair's_order": {"agree": 43, "disagree": 0, "too_close_to_tell": 2}, "mean_difference": -0.002, "mean_absolute_difference_as_percent_of_the_mean_size": 2.3, "mean_absolute_difference_in_changes_between_members_as_percent_of_their_mean_size": 4.4}, "CCSD(T) against ωB97M-V": {"on_each_member's_sign": {"agree": 10, "disagree": 0}, "on_each_pair's_order": {"agree": 43, "disagree": 0, "too_close_to_tell": 2}, "mean_difference": 0.009, "mean_absolute_difference_as_percent_of_the_mean_size": 1.6, "mean_absolute_difference_in_changes_between_members_as_percent_of_their_mean_size": 3.0}}}, {"quantity": "the threshold at 0 K of dissociative ionisation, in eV", "methods_and_checks": ["A threshold is the least energy that an electron has to bring for the parts at rest, with no barrier or resonance calculated, and a negative one means that the step gives out energy. Single points in PySCF, in a triple-zeta basis with diffuse functions (quadruple zeta for CCSD(T)), on ωB97X-D3(BJ) structures, with a shared spin–orbit shift and, unless the value is vertical, zero-point energy. A member may never have been made. Each ion has the lowest form that any start reached. Other isomers weren't searched for, and may lie lower. The check that follows covers only the members that are marked as within it. On 16 measured thresholds of dissociative ionisation (of halomethanes, three hydrides and three carbonyls), ωB97M-V is off by a mean of 0.25 eV (2.1%), which passes the limit of 3% that was set beforehand, as do its trends."], "members": [{"member": "e⁻ + InHMe2 → InHMe⁺ + CH3 + 2 e⁻ (X = Me)", "ωB97M-V": 8.96, "PBE0-D3(BJ)": 8.85, "r²SCAN-D4": 8.76, "B2GP-PLYP-D3(BJ)": 8.85, "CCSD(T)": 8.97}, {"member": "e⁻ + InHEt2 → InHEt⁺ + C2H5 + 2 e⁻ (X = Et)", "ωB97M-V": 8.6, "PBE0-D3(BJ)": 8.45, "r²SCAN-D4": 8.37, "B2GP-PLYP-D3(BJ)": 8.5, "CCSD(T)": 8.64}, {"member": "e⁻ + InHF2 → InHF⁺ + F + 2 e⁻ (X = F)", "ωB97M-V": 12.44, "PBE0-D3(BJ)": 12.32, "r²SCAN-D4": 12.49, "B2GP-PLYP-D3(BJ)": 12.42, "CCSD(T)": 12.51}, {"member": "e⁻ + InHCl2 → InHCl⁺ + Cl + 2 e⁻ (X = Cl)", "ωB97M-V": 11.31, "PBE0-D3(BJ)": 11.26, "r²SCAN-D4": 11.36, "B2GP-PLYP-D3(BJ)": 11.25, "CCSD(T)": 11.31}, {"member": "e⁻ + InHBr2 → InHBr⁺ + Br + 2 e⁻ (X = Br)", "ωB97M-V": 10.59, "PBE0-D3(BJ)": 10.64, "r²SCAN-D4": 10.74, "B2GP-PLYP-D3(BJ)": 10.62, "CCSD(T)": 10.65}, {"member": "e⁻ + InHI2 → InHI⁺ + I + 2 e⁻ (X = I)", "ωB97M-V": 9.79, "PBE0-D3(BJ)": 9.87, "r²SCAN-D4": 9.91, "B2GP-PLYP-D3(BJ)": 9.84, "CCSD(T)": 9.81}, {"member": "e⁻ + InH(NH2)2 → InH(NH2)⁺ + NH2 + 2 e⁻ (X = NH2, amido)", "note": "InH(NH2)⁺ keeps 1 imaginary mode, of up to 73i cm⁻¹, which pushing the atoms that way didn't remove.", "ωB97M-V": 9.79, "PBE0-D3(BJ)": 9.67, "r²SCAN-D4": 9.66, "B2GP-PLYP-D3(BJ)": 9.75, "CCSD(T)": 9.86}, {"member": "e⁻ + InH(NMe2)2 → InH(NMe2)⁺ + NMe2 + 2 e⁻ (X = NMe2, dimethylamido)", "ωB97M-V": 8.96, "PBE0-D3(BJ)": 8.81, "r²SCAN-D4": 8.75, "B2GP-PLYP-D3(BJ)": 8.94, "CCSD(T)": 9.07}, {"member": "e⁻ + InH(OH)2 → InH(OH)⁺ + OH + 2 e⁻ (X = OH, hydroxo)", "ωB97M-V": 10.83, "PBE0-D3(BJ)": 10.71, "r²SCAN-D4": 10.8, "B2GP-PLYP-D3(BJ)": 10.82, "CCSD(T)": 10.93}, {"member": "e⁻ + InH(OMe)2 → InH(OMe)⁺ + OCH3 + 2 e⁻ (X = OMe, methoxo)", "ωB97M-V": 10.06, "PBE0-D3(BJ)": 9.89, "r²SCAN-D4": 9.94, "B2GP-PLYP-D3(BJ)": 10.08, "CCSD(T)": 10.21}], "agreement": {"margin": 0.05, "all methods": {"on_each_member's_sign": {"agree": 10, "disagree": 0}, "on_each_pair's_order": {"agree": 42, "disagree": 0, "too_close_to_tell": 3}}, "PBE0-D3(BJ) against ωB97M-V": {"on_each_member's_sign": {"agree": 10, "disagree": 0}, "on_each_pair's_order": {"agree": 42, "disagree": 0, "too_close_to_tell": 3}, "mean_difference": -0.086, "mean_absolute_difference_as_percent_of_the_mean_size": 1.1, "mean_absolute_difference_in_changes_between_members_as_percent_of_their_mean_size": 6.6}, "r²SCAN-D4 against ωB97M-V": {"on_each_member's_sign": {"agree": 10, "disagree": 0}, "on_each_pair's_order": {"agree": 42, "disagree": 0, "too_close_to_tell": 3}, "mean_difference": -0.055, "mean_absolute_difference_as_percent_of_the_mean_size": 1.3, "mean_absolute_difference_in_changes_between_members_as_percent_of_their_mean_size": 12.1}, "B2GP-PLYP-D3(BJ) against ωB97M-V": {"on_each_member's_sign": {"agree": 10, "disagree": 0}, "on_each_pair's_order": {"agree": 43, "disagree": 0, "too_close_to_tell": 2}, "mean_difference": -0.026, "mean_absolute_difference_as_percent_of_the_mean_size": 0.5, "mean_absolute_difference_in_changes_between_members_as_percent_of_their_mean_size": 4.5}, "CCSD(T) against ωB97M-V": {"on_each_member's_sign": {"agree": 10, "disagree": 0}, "on_each_pair's_order": {"agree": 43, "disagree": 0, "too_close_to_tell": 2}, "mean_difference": 0.063, "mean_absolute_difference_as_percent_of_the_mean_size": 0.6, "mean_absolute_difference_in_changes_between_members_as_percent_of_their_mean_size": 4.0}}}, {"quantity": "the threshold at 0 K of dissociative attachment, with the electron on what remains, in eV", "methods_and_checks": ["A threshold is the least energy that an electron has to bring for the parts at rest, with no barrier or resonance calculated, and a negative one means that the step gives out energy. Single points in PySCF, in a triple-zeta basis with diffuse functions (quadruple zeta for CCSD(T)), on ωB97X-D3(BJ) structures, with a shared spin–orbit shift and, unless the value is vertical, zero-point energy. A member may never have been made. Each ion has the lowest form that any start reached. Other isomers weren't searched for, and may lie lower. Thresholds of attachment aren't checked against measurements."], "members": [{"member": "e⁻ + InHMe2 → InHMe⁻ + CH3 (X = Me)", "ωB97M-V": 1.49, "PBE0-D3(BJ)": 1.42, "r²SCAN-D4": 1.24, "B2GP-PLYP-D3(BJ)": 1.42, "CCSD(T)": 1.4}, {"member": "e⁻ + InHEt2 → InHEt⁻ + C2H5 (X = Et)", "ωB97M-V": 1.19, "PBE0-D3(BJ)": 1.11, "r²SCAN-D4": 0.93, "B2GP-PLYP-D3(BJ)": 1.15, "CCSD(T)": 1.15}, {"member": "e⁻ + InHF2 → InHF⁻ + F (X = F)", "ωB97M-V": 2.79, "PBE0-D3(BJ)": 2.69, "r²SCAN-D4": 2.82, "B2GP-PLYP-D3(BJ)": 2.75, "CCSD(T)": 2.79}, {"member": "e⁻ + InHCl2 → InHCl⁻ + Cl (X = Cl)", "ωB97M-V": 1.76, "PBE0-D3(BJ)": 1.75, "r²SCAN-D4": 1.78, "B2GP-PLYP-D3(BJ)": 1.69, "CCSD(T)": 1.69}, {"member": "e⁻ + InHBr2 → InHBr⁻ + Br (X = Br)", "ωB97M-V": 1.11, "PBE0-D3(BJ)": 1.2, "r²SCAN-D4": 1.24, "B2GP-PLYP-D3(BJ)": 1.16, "CCSD(T)": 1.1}, {"member": "e⁻ + InHI2 → InHI⁻ + I (X = I)", "ωB97M-V": 0.42, "PBE0-D3(BJ)": 0.55, "r²SCAN-D4": 0.53, "B2GP-PLYP-D3(BJ)": 0.53, "CCSD(T)": 0.41}, {"member": "e⁻ + InH(NH2)2 → InH(NH2)⁻ + NH2 (X = NH2, amido)", "note": "InH(NH2)⁻ keeps 1 imaginary mode, of up to 91i cm⁻¹, which pushing the atoms that way didn't remove.", "ωB97M-V": 1.67, "PBE0-D3(BJ)": 1.59, "r²SCAN-D4": 1.48, "B2GP-PLYP-D3(BJ)": 1.64, "CCSD(T)": 1.63}, {"member": "e⁻ + InH(NMe2)2 → InH(NMe2)⁻ + NMe2 (X = NMe2, dimethylamido)", "ωB97M-V": 0.83, "PBE0-D3(BJ)": 0.73, "r²SCAN-D4": 0.58, "B2GP-PLYP-D3(BJ)": 0.89, "CCSD(T)": 0.89}, {"member": "e⁻ + InH(OH)2 → InH(OH)⁻ + OH (X = OH, hydroxo)", "ωB97M-V": 2.03, "PBE0-D3(BJ)": 1.95, "r²SCAN-D4": 1.96, "B2GP-PLYP-D3(BJ)": 2.03, "CCSD(T)": 2.05}, {"member": "e⁻ + InH(OMe)2 → InH(OMe)⁻ + OCH3 (X = OMe, methoxo)", "ωB97M-V": 1.25, "PBE0-D3(BJ)": 1.13, "r²SCAN-D4": 1.12, "B2GP-PLYP-D3(BJ)": 1.34, "CCSD(T)": 1.35}], "agreement": {"margin": 0.05, "all methods": {"on_each_member's_sign": {"agree": 10, "disagree": 0}, "on_each_pair's_order": {"agree": 38, "disagree": 2, "too_close_to_tell": 5}}, "PBE0-D3(BJ) against ωB97M-V": {"on_each_member's_sign": {"agree": 10, "disagree": 0}, "on_each_pair's_order": {"agree": 42, "disagree": 2, "too_close_to_tell": 1}, "mean_difference": -0.042, "mean_absolute_difference_as_percent_of_the_mean_size": 5.9, "mean_absolute_difference_in_changes_between_members_as_percent_of_their_mean_size": 11.7}, "r²SCAN-D4 against ωB97M-V": {"on_each_member's_sign": {"agree": 10, "disagree": 0}, "on_each_pair's_order": {"agree": 41, "disagree": 2, "too_close_to_tell": 2}, "mean_difference": -0.086, "mean_absolute_difference_as_percent_of_the_mean_size": 9.9, "mean_absolute_difference_in_changes_between_members_as_percent_of_their_mean_size": 23.4}, "B2GP-PLYP-D3(BJ) against ωB97M-V": {"on_each_member's_sign": {"agree": 10, "disagree": 0}, "on_each_pair's_order": {"agree": 43, "disagree": 0, "too_close_to_tell": 2}, "mean_difference": 0.006, "mean_absolute_difference_as_percent_of_the_mean_size": 3.9, "mean_absolute_difference_in_changes_between_members_as_percent_of_their_mean_size": 10.2}, "CCSD(T) against ωB97M-V": {"on_each_member's_sign": {"agree": 10, "disagree": 0}, "on_each_pair's_order": {"agree": 43, "disagree": 0, "too_close_to_tell": 2}, "mean_difference": -0.008, "mean_absolute_difference_as_percent_of_the_mean_size": 3.0, "mean_absolute_difference_in_changes_between_members_as_percent_of_their_mean_size": 8.8}}}]}